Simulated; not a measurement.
{"formula": "LaFe2Ga3", "space_group": "Cmcm", "property": "magnetocrystalline anisotropy and orbital moments", "method": {"name": "r²SCAN with spin–orbit coupling, in the projected form, by second variation, summed by tetrahedra, without the spins' canting", "program": "dft", "known_error": "On 20 ferromagnetic metals in our tests, given their measured structures and orders, it had the measured easy direction for 16 and the anisotropy constant within a factor of two for 10, but another order can reverse its sign. r²SCAN has no unique form for spins that can tilt. On 60 random magnets with small cells, in the DFT code but with smearing, older PAW data and coarser k-meshes, the spin–orbit part in its multicollinear form, which we trust less, differed from the projected form's by a median of 21%, and had the other sign for 6."}, "notes": ["The anisotropy is for 0 K, and includes the dipolar energy. We haven't tested the orbital moments against measurements.", "The remaining notes are on the crystal's structure and ground state.", "r²SCAN puts the magnetic metals Cr, Fe and Co too low in energy beside many of their compounds, so one that has been made can seem unstable, most of all where that element is among its competing phases.", "r²SCAN can give a metal moments that are too large, or that the real one lacks, and can choose the wrong order."], "values": {"anisotropy_constant_MJ_per_m3": 0.51, "anisotropy_energy_meV_per_magnetic_atom": 0.17, "easy_axis": "c", "hard_axis": "b", "direction_is_clear_of_the_k_point_error": true, "orbital_moments_μB": {"spins along c": {"Fe": 0.074}, "spins along a": {"Fe": 0.058}}}, "structure": {"cell": {"a": 10.18, "b": 8.16, "c": 5.128}, "sites": [["La", "4c", 0, 0.1774, 0.25], ["Fe", "8e", 0.2934, 0, 0], ["Ga", "4c", 0, 0.5662, 0.25], ["Ga", "8g", 0.1932, 0.7759, 0.25]], "relaxed_in": "r²SCAN", "starting_structure": "a calculated one from the Alexandria database"}, "ground_state": {"method": "r²SCAN", "program": "dft", "energy_above_hull_meV_per_atom": 114, "magnetic_order": "antiferromagnetic"}, "notes_on_the_results": {"notes": ["In the calculated order, spins are parallel out to 2.56 Å, and opposed in all of the Fe–Fe pairs at 4.17 Å and in all at 4.21 Å. The real crystal's pattern can be another.", "Spin–orbit coupling is added to the collinear state by second variation. In r²SCAN the spin moments within atomic spheres are Fe ±2.55 μB.", "The easiest direction is c. Spins along a cost 0.169 meV per magnetic atom more, and along b, the hardest, 0.233. The barrier between the first two is K = 0.51 MJ/m³, to within about 0.03 from the k-points and how they are summed.", "In meV per magnetic atom, the energy along a less that along c is made of +0.104 from spin–orbit coupling in second variation with smearing, +0.002 from removing the smearing and +0.063 from the dipolar fields between the atoms (without a sample's shape). Half the change in each element's spin–orbit energy is La +0.059, Fe +0.007, Ga +0.036. That splits what two elements cause together equally between them, and would add up to the first part if second order were exact.", "Orbital moments are means over a site's atoms, projected on orthogonalised (Löwdin) atomic orbitals, in second variation, and positive where parallel to the atom's spin.", "The dipolar part is summed over the spin density of the run without spin–orbit coupling. It leaves out each atom's field on itself, taking an atom to be all the points that lie nearest to it. With touching spheres as the atoms, it would be +0.060 meV per magnetic atom, in place of +0.063.", "In its projected form, r²SCAN sees the spin density only along the direction that is being tested, so a tilt of the spins away from that direction has no exchange field. Symmetry lets the spins cant when they lie along some of these directions. The projected form leaves out the energy of that canting, which can exceed the whole anisotropy, and reverse its sign.", "The finest k-mesh has 5,832 points. The directions' energies are summed on it by tetrahedra, which have no smearing but converge more slowly with the k-mesh. The density, the spin and orbital moments and the elements' shares have a Gaussian smearing of 0.1 eV. The PAW data and the cutoff, of 561 eV, are the defaults of the DFT code."]}, "run_times": {"this_property": ["r²SCAN single point (12 atoms, 216 k-points, spin-polarised): 60 s on 8 vCPUs (Intel Xeon).", "NumPy and SciPy, dipolar sum over the spin density: 9 s on 8 vCPUs (Intel Xeon).", "r²SCAN single point with force-theorem magnetic anisotropy, continued from the converged state, 2 runs (12 atoms, 216 k-points, spin-polarised): 8.5 min (1,728-point k-mesh for the non-self-consistent bands) and 26 min (5,832-point k-mesh for the non-self-consistent bands) on 8 vCPUs (Intel Xeon).", "Together these used 4.7 vCPU-hours."]}}